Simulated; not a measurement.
{"formula": "Fe2CuGa", "space_group": "I4/mmm", "property": "orbital make-up of the electronic states", "method": {"name": "r²SCAN, with Löwdin's projections of the states", "program": "our DFT code", "known_error": "In our tests on 61 crystals, our DFT code and VASP agreed within 0.05 eV on a centre and 1 point on a share nine times in ten, but another choice of orbitals often changes a share by 10 to 60% of itself, and typically moves a centre by 0.1 eV, or by 0.3 for an early metal's d and 0.7 for a metal's p."}, "notes": ["Our DFT code projects the states on free atoms' orbitals, made orthogonal by Löwdin's method, and our own script averages over energy, so counts and shares are approximate.", "A shell's centre is the mean energy of the middle 80% of its filled states, over all its element's atoms, and its marks are the means around their 10% and 90% points. Its count includes its share of the bonds, so a formally empty shell has one too.", "Energies are from the Fermi level, and states are counted down to −12 eV, or −17 for Ga 4s and Ga 4p. A shell may have gaps between its marks, so its centre is a mean and needn't be a level. Weight in a distant band can pull a mark far out, and the centre too.", "Densities of states are of both spins, and are converged to about 5%, except beside narrow peaks and in dips. Those at the Fermi level are averaged over about 0.1 eV, so beside a steep edge they take in its tail.", "The rest of the states lies in shells that aren't named, such as most elements' outer s, or in no orbital, as between the atoms. Most metals' empty p shells aren't projected on, so their neighbours' counts and shares take in part of that weight.", "The remaining notes are on the crystal's structure and ground state.", "r²SCAN puts the magnetic metals Cr, Fe and Co too low in energy beside many of their compounds, so one that has been made can seem unstable, most of all where that element is among its competing phases.", "r²SCAN can give a metal moments that are too large, or that the real one lacks, and can choose the wrong order."], "values": {"filled_shells": {"Fe 3d": {"electrons_per_atom": 6.8, "centre_eV": -2.71, "lower_mark_eV": -4.7, "upper_mark_eV": -0.8}, "Cu 3d": {"electrons_per_atom": 9.7, "centre_eV": -3.58, "lower_mark_eV": -4.7, "upper_mark_eV": -2.1}, "Ga 4s": {"electrons_per_atom": 1.3, "centre_eV": -7.41, "lower_mark_eV": -9.9, "upper_mark_eV": -2.0}, "Ga 4p": {"electrons_per_atom": 2.8, "centre_eV": -3.98, "lower_mark_eV": -7.2, "upper_mark_eV": -0.9}}, "states_at_the_fermi_level_per_eV_per_atom": 0.35, "mean_states_per_eV_per_atom_in_ranges_from_the_fermi_level": {"−1.5 to 0 eV": 0.68, "−0.3 to 0 eV": 0.42, "0 to 0.3 eV": 0.35, "0 to 1.5 eV": 0.57}, "shares_at_the_fermi_level_percent": {"Fe 3d": 63, "Ga 4p": 17, "Cu 3d": 6, "Ga 4s": 3, "the rest": 11}, "states_at_the_fermi_level_per_eV_per_atom_of_its_element": {"Fe 3d": 0.44, "Cu 3d": 0.087, "Ga 4s": 0.038, "Ga 4p": 0.23}}, "structure": {"cell": {"a": 3.551, "c": 7.732}, "sites": [["Fe", "4d", 0, 0.5, 0.25], ["Cu", "2a", 0, 0, 0], ["Ga", "2b", 0, 0, 0.5]], "relaxed_in": "r²SCAN", "starting_structure": "a calculated one from the Alexandria database"}, "ground_state": {"method": "r²SCAN", "program": "our DFT code", "energy_above_hull_meV_per_atom": 50, "magnetic_order": "ferromagnetic"}, "notes_on_the_results": {"notes": ["Within 1.5 eV of the Fermi level the density of states, per eV and atom and averaged over about 0.1 eV, is highest (0.93) at the upper end of that range. Within 1.5 eV of the Fermi level it is lowest (0.32) at +0.30 eV."]}, "run_times": {"this_property": ["Our DFT code, r²SCAN single point with density of states (4 atoms, 11×11×11 k-mesh, 20×20×20 k-mesh for the density of states, spin-polarised): 12 s on 16 vCPUs (AMD EPYC)."]}}